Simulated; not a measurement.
{"step": "Al(N(CH3)2)2(acac)* → Al(N(CH3)2)(acac)* + N(CH3)2*", "abbreviations": {"acac": "acetylacetonate, C5H7O2"}, "face": "NiAl(100)", "about": "Part of a network of reactions for the thermal atomic layer deposition of NiAl on itself. The slab was cut from the crystal at rev-vdW-DF2's lattice (a = 2.881 Å), and is 8.6 Å thick, with its lowest 57% of atoms held and Al outermost. In rev-vdW-DF2 its surface energy is 26% above that of the lowest face that was tried, (110), at chemical potentials midway between those of the film's equilibria with its two neighbouring solids. In rev-vdW-DF2's tests of this slab with Cl, CO and an adatom, a finer k-mesh than the energies' moved an energy of adsorption by up to 0.02 eV (1.4%), a wider cell (where the site was the same) by 0.007 eV (0.4%), and more held layers by 0.03 eV (1.9%), where the percentages are of those energies' mean size.", "method": "Plane-wave PAW DFT in our DFT code. rev-vdW-DF2 made the structures and vibrations, from starts that learned potentials proposed, and r²SCAN+rVV10, optB88-vdW and RPBE are single points on those structures. optB88-vdW is close kin to rev-vdW-DF2, so their agreement shows little, and RPBE has no dispersion, so it binds large fragments too weakly. A star marks what is adsorbed. Each fragment is alone in its cell on a clean face, where a film that grows is crowded and rough. Energies are electronic, with no zero-point energy unless they say so. The slab is Al72Ni54, with its lowest 72 atoms held, in a cell of 1.49 nm² by 27.5 Å, with a dipole correction. Its k-mesh is 2×2 shifted for structures and 3×3 shifted for energies, which are extrapolated from a Gaussian smearing of 0.2 eV. Each energy had a search for lower electronic states. rev-vdW-DF2's also tested for a magnet, and the other methods have spin only where it found one. Wavenumbers are with the slab held still, so by the reduced mass the stretch of a bond to one of its atoms is too low, by up to about half where that atom is much the lighter. Reactants and products are each at their lowest found, and apart, from runs that aren't among those timed here. Free molecules and solids were relaxed in rev-vdW-DF2 too, in cells and meshes of their own, and each method has one cutoff for them and the slab. Atoms count as bonded within 1.22 times the sum of their covalent radii plus 0.1 Å, and hollows of different stacking aren't told apart.", "search": "The learned potential PET-MAD began 18 scans and 40 guesses with the bonds half made, and refined the lowest, which it also tried at 24 other places. Another learned potential climbed from 32 copies of the lowest tops. DFT tried 4 of the lowest paths, and a lower one may exist. Moves between sites and conformers are taken to be faster than the step. One calculator jumped between all these structures, which is the likely cause of any warning on its trajectory's energy.", "known_errors": ["Against 15 barriers of small molecules on Ru, Rh, Ir and NiAl, derived from measurements (three are those of functionals that match molecular beams, one of them RPBE), the mean absolute error was 0.41 eV (46% of the mean size) in rev-vdW-DF2, 0.50 (55%) in r²SCAN+rVV10, 0.35 (39%) in optB88-vdW and 0.16 (18%) in RPBE. On average rev-vdW-DF2 put the 7 from the gas 0.56 eV (77%) too low, the 5 splittings on the surface 0.29 eV (31%) too low and the 3 recombinations 0.28 eV (22%) too high. In rev-vdW-DF2, 29 differences between them of over 0.2 eV (0.87 on average) were 58% off, and 86% had the right sign. So rev-vdW-DF2 missed our pass mark (0.2 eV and 25%, with differences under 50% off and 85% right in sign). RPBE met it. Trends between faces are barely tested. No measured case had a halogen, a precursor or a large ligand, or was on Mo or a silicide.", "In all 26 whole reactions that were checked against tabulated enthalpies (of metal halides, carbonyls and RuO₄), all four methods put the way from the gaseous precursor to the film too far uphill, by a mean 1.6 to 1.9 eV a molecule (47% to 57% of the mean size). Their spread doesn't show this error, and how it's shared among the steps is unknown.", "A random 162 steps were searched again on PET-MAD alone, about three times as hard and from another seed. In rev-vdW-DF2 its top was over 0.1 eV lower (about 14% of a typical barrier) in 24, and that much higher in 11. Only 10 of the lower ones were converged saddles that lead to the products, and those were at most 0.5 eV lower.", "As a test of the program alone, VASP made r²SCAN+rVV10 single points on the same structures for 1099 steps of smaller fragments without spin. Its barriers differed from our DFT code's by a mean 0.004 eV (0.6% of their mean size), and by at most 0.03."], "outcome": "The top is a saddle that was converged on DFT's forces, with a negative curvature along its mode. DFT relaxations from its two sides gave the structures before and after it. Those could stop at 0.05 eV/Å, so either may be a shelf and no true minimum.", "top_above_the_reactants_eV": {"rev-vdW-DF2": 0.58, "r²SCAN+rVV10": 0.65, "optB88-vdW": 0.56, "RPBE": 0.5, "range": "0.15 eV, 26% of their mean size (0.09 eV without RPBE)"}, "top_above_the_free_molecule_eV": {"rev-vdW-DF2": -3.53, "r²SCAN+rVV10": -3.82, "optB88-vdW": -3.71, "RPBE": -1.09, "range": "2.73 eV, 90% of their mean size (0.29 eV without RPBE)", "signs": "agree"}, "reaction_energy_eV": {"rev-vdW-DF2": -0.28, "r²SCAN+rVV10": -0.31, "optB88-vdW": -0.33, "RPBE": -0.44, "range": "0.16 eV, 47% of their mean size (0.05 eV without RPBE)", "signs": "agree"}, "rates": {"about": "By transition-state theory, at kT/h over the highest in free energy of the top and the two sides, with no tunnelling, diffusion or count of equivalent paths. Where two fragments meet, a constant is per site, and is to be multiplied by both coverages. The adsorbate's atoms vibrate harmonically on a rigid slab, with imaginary modes and those under 50 cm⁻¹ raised to that, which understates the entropy of what is loosely bound.", "°C": [200, 300, 400], "forward": {"rev-vdW-DF2_zero_point_change_to_the_top_eV": -0.04, "rev-vdW-DF2_prefactor_over_the_top_at_300_°C_per_s": "1.1e+13", "log10_rate_constant_per_s": {"rev-vdW-DF2": [7.3, 8.3, 9.1], "r²SCAN+rVV10": [6.5, 7.7, 8.5], "optB88-vdW": [7.5, 8.5, 9.2], "RPBE": [8.1, 9.0, 9.6], "range": [1.6, 1.3, 1.1], "range_without_RPBE": [1.0, 0.8, 0.7]}}, "backward": {"rev-vdW-DF2_zero_point_change_to_the_top_eV": 0.02, "rev-vdW-DF2_prefactor_over_the_top_at_300_°C_per_s": "4.8e+12", "log10_rate_constant_per_s": {"rev-vdW-DF2": [3.3, 5.0, 6.1], "r²SCAN+rVV10": [2.2, 4.1, 5.3], "optB88-vdW": [3.0, 4.7, 5.9], "RPBE": [2.4, 4.2, 5.5], "range": [1.1, 0.9, 0.8], "range_without_RPBE": [1.1, 0.9, 0.8]}}, "from_the_gas": {"about": "Of an ideal gas that is trapped at every collision, and then either leaves or takes this step, on 15 sites a nm².", "collisions_per_site_and_s_at_10_Pa": [5500.0, 5000.0, 4600.0], "log10_chance_per_collision": {"rev-vdW-DF2": [0.0, 0.0, 0.0], "r²SCAN+rVV10": [0.0, 0.0, 0.0], "optB88-vdW": [0.0, 0.0, 0.0], "RPBE": [0.0, 0.0, -0.5], "range": [0.0, 0.0, 0.5], "range_without_RPBE": [0.0, 0.0, 0.0]}}}, "in_rev-vdW-DF2": {"apart": {"Al(N(CH3)2)2(acac)*": "Al to 4 Al; C to 1 Al; O to 1 Al (×2); N to 1 Al", "Al(N(CH3)2)(acac)*": "C to 1 Al (×2); O to 1 Al (×2)", "N(CH3)2*": "N to 2 Al"}, "along_the_path": {"before": {"eV_against_the_top_on_the_structures_mesh": -0.59, "parting_Al1–N29_Å": 2.09, "bonded": "Al to 4 Al; O to 1 Al (×2); C to 1 Al; N to 1 Al"}, "top": {"eV_against_the_top_on_the_structures_mesh": 0.0, "parting_Al1–N29_Å": 3.31, "bonded": "Al to 2 Al; O to 1 Al (×2); C to 1 Al; N to 1 Al"}, "after": {"eV_against_the_top_on_the_structures_mesh": -0.43, "parting_Al1–N29_Å": 3.97, "bonded": "Al to 2 Al; O to 1 Al (×2); C to 1 Al; N to 2 Al"}}, "at_the_top": {"bonds_to_the_slab_Å": {"Al1–Al(s)": [2.73, 2.81], "O7–Al(s)": [1.9], "C10–Al(s)": [2.13], "O15–Al(s)": [1.85], "N29–Al(s)": [1.89]}, "own_bonds_Å": {"C2–C6": 1.49, "Al1–O7": 1.97, "C6–O7": 1.41, "C6–C8": 1.36, "C8–C10": 1.47, "C10–C11": 1.52, "Al1–O15": 1.88, "C10–O15": 1.49, "Al1–N20": 1.8, "C16–N20": 1.45, "N20–C21": 1.45, "C25–N29": 1.46, "N29–C30": 1.46}, "bader_charge_e": -2.51, "bader_charges_e": {"Al1": 1.68, "C2": 0.03, "C6": 0.37, "O7": -1.43, "C8": -0.09, "C10": -0.11, "C11": 0.03, "O15": -1.43, "C16": 0.36, "N20": -1.4, "C21": 0.35, "C25": 0.33, "N29": -1.38, "C30": 0.32}, "work_function_eV": {"clean": 4.24, "with_it": 3.71}, "largest_move_of_a_slab_atom_Å": 0.27, "wavenumbers_cm-1": "96i 52 71 74 93 94 115 123 143 152 162 165 169 189 205 217 219 244 250 257 265 272 280 285 301 335 337 356 376 383 424 486 498 500 530 571 633 699 739 826 852 921 933 973 988 1002 1011 1030 1051 1056 1062 1080 1104 1123 1123 1139 1159 1162 1211 1257 1274 1345 1357 1374 1393 1395 1399 1403 1411 1411 1416 1419 1422 1428 1433 1434 1451 1452 1469 1577 2836 2840 2844 2852 2856 2865 2890 2895 2896 2899 2922 2954 2958 2963 2964 2990 2994 3022 3056", "structure_Å": "Al1 0.00 0.00 2.22; C2 0.25 3.93 3.12; H3 -0.44 4.71 3.49; H4 1.00 4.41 2.47; H5 0.79 3.51 3.98; C6 -0.49 2.85 2.40; O7 0.35 1.89 1.81; C8 -1.84 2.69 2.43; H9 -2.41 3.46 2.95; C10 -2.63 1.54 1.94; C11 -3.67 1.10 2.97; H12 -3.19 0.76 3.90; H13 -4.35 1.93 3.20; H14 -4.27 0.27 2.57; O15 -1.76 0.37 1.67; C16 -0.10 0.58 5.06; H17 -0.51 1.53 4.69; H18 0.77 0.82 5.71; H19 -0.87 0.12 5.72; N20 0.27 -0.30 3.97; C21 0.73 -1.58 4.45; H22 1.01 -2.24 3.61; H23 1.62 -1.48 5.11; H24 -0.05 -2.11 5.04; C25 3.13 1.72 2.78; H26 2.79 2.60 2.21; H27 4.10 1.97 3.24; H28 2.40 1.54 3.60; N29 3.25 0.55 1.92; C30 3.84 -0.52 2.71; H31 3.79 -1.49 2.18; H32 4.91 -0.32 2.95; H33 3.30 -0.66 3.66; Al(s) -1.52 0.10 -0.15; Al(s) 0.54 -1.77 0.22; Al(s) 0.60 2.18 -0.05; Al(s) -3.45 2.10 0.05; Al(s) 2.69 0.20 0.15"}}, "notes": ["Whatever has over nine atoms other than H is in a wider cell than the rest. Each energy is taken against its own cell's clean slab.", "No barrier was sought between the gas and its adsorbed state."], "run_times": ["a search for a fragment's poses with the learned potential PET-MAD (159 atoms): 1,240 s on 16 vCPUs (AMD EPYC).", "a search for a step's saddles with the learned potential PET-MAD (159 atoms): 2,669 s on 16 vCPUs (AMD EPYC).", "rev-vdW-DF2 search for a saddle and its ends in our DFT code, with the learned potential PET-MAD choosing the steps, 2 runs (159 atoms): 663 to 1,462 s each on 16 vCPUs (AMD EPYC).", "rev-vdW-DF2 relaxation of a slab in our DFT code (126 atoms): 69 s on 16 vCPUs (Intel Xeon).", "rev-vdW-DF2 single point on a slab in our DFT code, with a search for lower electronic states, 3 runs (126 to 159 atoms): 41 to 2,087 s each on 16 vCPUs (AMD EPYC, Intel Xeon).", "r²SCAN+rVV10 single point on a slab in our DFT code, with a search for lower electronic states, 2 runs (126 to 159 atoms): 311 to 490 s each on 16 vCPUs (AMD EPYC, Intel Xeon).", "optB88-vdW single point on a slab in our DFT code, with a search for lower electronic states, 2 runs (126 to 159 atoms): 108 to 259 s each on 16 vCPUs (AMD EPYC, Intel Xeon).", "RPBE single point on a slab in our DFT code, with a search for lower electronic states, 2 runs (126 to 159 atoms): 134 to 196 s each on 16 vCPUs (AMD EPYC, Intel Xeon).", "searches for saddles and their ends with a learned potential, and not DFT (159 atoms): 38 s on one shared H100.", "rev-vdW-DF2 force constants of an adsorbate by finite differences in our DFT code, 6 runs (159 atoms): 932 to 2,079 s each on 16 vCPUs (AMD EPYC, Intel Xeon)."]}